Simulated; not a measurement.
{"formula": "Y6Al2SiS14", "space_group": "P3", "property": "Bader charges", "method": {"name": "r²SCAN, with Bader's analysis of the density", "program": "our DFT code", "known_error": "In our tests on over 100 crystals, our DFT code's and VASP's mean charges of an element differed by 0.01 e in the median, and by about 0.3 e at most, in perchlorates, where our DFT code's match a calculation with all the electrons."}, "notes": ["Sites are numbered by element in the order of the structure's list, and are given only where an element's atoms differ by 0.05 e or more.", "A Bader charge is not an oxidation state: in a salt it's usually smaller, and in an alloy it also counts how the atoms share the space.", "Our own script averages the atoms' charges, and gives any maximum of the density on a bond between two like atoms of a non-metal or metalloid to those atoms.", "The remaining notes are on the crystal's structure and ground state.", "The gap in r²SCAN is typically 20 to 30% too narrow, by our tests."], "values": {"mean_charges_e": {"Y": 2.06, "Al": 2.36, "Si": 2.72, "S": -1.41}, "charges_of_unlike_sites_e": {"S1": -1.46, "S2": -1.41, "S3": -1.41, "S4": -1.42, "S5": -1.43, "S6": -1.38}, "mean_basin_volumes_Å3": {"Y": 14.5, "Al": 4.7, "Si": 5.4, "S": 27.2}}, "structure": {"cell": {"a": 9.699, "c": 5.924}, "sites": [["Y", "3d", 0.1132, 0.2986, 0], ["Y", "3d", 0.4729, 0.4383, 0.513], ["Al", "1a", 0, 0, 0.5845], ["Al", "1b", "1/3", "2/3", 0.6898], ["Si", "1c", "2/3", "1/3", 0.0895], ["S", "1a", 0, 0, 0.2114], ["S", "1c", "2/3", "1/3", 0.7319], ["S", "3d", 0.0981, 0.5684, 0.9243], ["S", "3d", 0.1862, 0.4243, 0.4586], ["S", "3d", 0.2417, 0.146, 0.7403], ["S", "3d", 0.4373, 0.1893, 0.2344]], "relaxed_in": "r²SCAN", "starting_structure": "a calculated one from the Materials Project"}, "ground_state": {"method": "r²SCAN", "program": "our DFT code", "energy_above_hull_meV_per_atom": 5, "magnetic_order": "none"}, "run_times": {"this_property": ["Our DFT code, r²SCAN single point with Bader charges (23 atoms, 112 k-points): 16 s on 16 vCPUs (AMD EPYC)."]}}